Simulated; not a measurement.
{"series": "β-Hydride elimination from OEt in M(OEt), in the gas", "what_changes": "the central atom, M", "about": "These values are gathered from the members' own records, and the series may have further members that aren't given here. A pair of members is compared in the methods that have both. The methods disagree on it if two put it in opposite orders, each by more than any stated margin, and it's otherwise too close to tell if one is within that margin. Signs are counted likewise. A percentage is null where the mean size is within the margin. Agreement between methods doesn't show that they're right.", "quantities": [{"quantity": "the reaction's enthalpy at 298 K, in kJ/mol", "methods_and_checks": ["Single points, in Gaussian bases, on PBE0-D3(BJ) structures, with shared vibrational and spin–orbit terms. CCSD(T) is in a triple-zeta basis, with MP2's correction to quadruple zeta. A member may never have been made. The check that follows covers only the members that are marked as within it. On 16 measured enthalpies of reductive elimination (of H2, CH4, SiH4 or a halogen, mostly from groups 13 and 14), ωB97M-V is off by a mean of 11 kJ/mol (3.7%), and passes the marks that were set beforehand."], "members": [{"member": "Li(OEt)", "ωB97M-V": 200.8, "PBE0-D3(BJ)": 212.8, "r²SCAN-D4": 208.3, "ωB97M(2)": 203.9, "CCSD(T)": 209.4}, {"member": "Cu(OEt)", "ωB97M-V": 47.0, "PBE0-D3(BJ)": 54.9, "r²SCAN-D4": 57.4, "ωB97M(2)": 55.2, "CCSD(T)": 56.7}, {"member": "Ag(OEt)", "ωB97M-V": 22.5, "PBE0-D3(BJ)": 26.6, "r²SCAN-D4": 26.9, "ωB97M(2)": 25.6, "CCSD(T)": 23.2}, {"member": "Ga(OEt)", "ωB97M-V": 189.4, "PBE0-D3(BJ)": 197.7, "r²SCAN-D4": 202.0, "ωB97M(2)": 195.8, "CCSD(T)": 193.0}, {"member": "In(OEt)", "ωB97M-V": 157.5, "PBE0-D3(BJ)": 166.1, "r²SCAN-D4": 169.9, "ωB97M(2)": 165.3, "CCSD(T)": 162.9}], "agreement": {"margin": 4.0, "all methods": {"on_each_member's_sign": {"agree": 5, "disagree": 0}, "on_each_pair's_order": {"agree": 10, "disagree": 0}}, "PBE0-D3(BJ) against ωB97M-V": {"on_each_member's_sign": {"agree": 5, "disagree": 0}, "on_each_pair's_order": {"agree": 10, "disagree": 0}, "mean_difference": 8.18, "mean_absolute_difference_as_percent_of_the_mean_size": 6.6, "mean_absolute_difference_in_changes_between_members_as_percent_of_their_mean_size": 3.3}, "r²SCAN-D4 against ωB97M-V": {"on_each_member's_sign": {"agree": 5, "disagree": 0}, "on_each_pair's_order": {"agree": 10, "disagree": 0}, "mean_difference": 9.46, "mean_absolute_difference_as_percent_of_the_mean_size": 7.7, "mean_absolute_difference_in_changes_between_members_as_percent_of_their_mean_size": 4.3}, "ωB97M(2) against ωB97M-V": {"on_each_member's_sign": {"agree": 5, "disagree": 0}, "on_each_pair's_order": {"agree": 10, "disagree": 0}, "mean_difference": 5.72, "mean_absolute_difference_as_percent_of_the_mean_size": 4.6, "mean_absolute_difference_in_changes_between_members_as_percent_of_their_mean_size": 3.0}, "CCSD(T) against ωB97M-V": {"on_each_member's_sign": {"agree": 5, "disagree": 0}, "on_each_pair's_order": {"agree": 10, "disagree": 0}, "mean_difference": 5.6, "mean_absolute_difference_as_percent_of_the_mean_size": 4.5, "mean_absolute_difference_in_changes_between_members_as_percent_of_their_mean_size": 4.6}}}, {"quantity": "the saddle point's enthalpy over the separate reactants at 298 K, in kJ/mol", "methods_and_checks": ["Single points, in Gaussian bases, on PBE0-D3(BJ) structures, with shared vibrational and spin–orbit terms. CCSD(T) is in a triple-zeta basis, with MP2's correction to quadruple zeta. A member may never have been made. The check that follows covers only the members that are marked as within it. A check on 9 measured activation energies (of β-hydride elimination from alkyls of B, Al and Ga, and of the decay of SiH4, Si2H6 and GeH4) missed its marks, as only 5 gave a saddle in PBE0. With ωB97M-V added for such saddles, 9 of the same cases give one, and ωB97M-V is off by a mean of 10 kJ/mol (6.3%), and most on Si2H6, whose saddle lies under its products. Its changes between like molecules are 83% off, and too few are clear for a verdict."], "members": [{"member": "Li(OEt)", "note": "In enthalpy the saddle lies below the separate products, so parting those takes more than this barrier.", "ωB97M-V": 130.5, "PBE0-D3(BJ)": 137.6, "r²SCAN-D4": 132.6, "ωB97M(2)": 135.1, "CCSD(T)": 139.5}, {"member": "Cu(OEt)", "ωB97M-V": 98.2, "PBE0-D3(BJ)": 99.4, "r²SCAN-D4": 97.4, "ωB97M(2)": 100.4, "CCSD(T)": 91.8}, {"member": "Ag(OEt)", "ωB97M-V": 103.3, "PBE0-D3(BJ)": 106.2, "r²SCAN-D4": 106.5, "ωB97M(2)": 109.4, "CCSD(T)": 111.4}, {"member": "Ga(OEt)", "note": "In enthalpy the saddle lies below the separate products, so parting those takes more than this barrier.", "ωB97M-V": 162.1, "PBE0-D3(BJ)": 168.0, "r²SCAN-D4": 169.0, "ωB97M(2)": 169.1, "CCSD(T)": 167.8}, {"member": "In(OEt)", "note": "PBE0-D3(BJ) gave no saddle here that could be followed down to both sides, so for this barrier the structures and vibrations of the saddle and the reactants are ωB97M-V's. In enthalpy the saddle lies below the separate products, so parting those takes more than this barrier.", "ωB97M-V": 127.5, "PBE0-D3(BJ)": 126.1, "r²SCAN-D4": 120.4, "ωB97M(2)": 134.2, "CCSD(T)": 133.2}], "agreement": {"margin": 4.0, "all methods": {"on_each_member's_sign": {"agree": 5, "disagree": 0}, "on_each_pair's_order": {"agree": 9, "disagree": 0, "too_close_to_tell": 1}}, "PBE0-D3(BJ) against ωB97M-V": {"on_each_member's_sign": {"agree": 5, "disagree": 0}, "on_each_pair's_order": {"agree": 9, "disagree": 0, "too_close_to_tell": 1}, "mean_difference": 3.14, "mean_absolute_difference_as_percent_of_the_mean_size": 3.0, "mean_absolute_difference_in_changes_between_members_as_percent_of_their_mean_size": 14.0}, "r²SCAN-D4 against ωB97M-V": {"on_each_member's_sign": {"agree": 5, "disagree": 0}, "on_each_pair's_order": {"agree": 9, "disagree": 0, "too_close_to_tell": 1}, "mean_difference": 0.86, "mean_absolute_difference_as_percent_of_the_mean_size": 3.2, "mean_absolute_difference_in_changes_between_members_as_percent_of_their_mean_size": 20.6}, "ωB97M(2) against ωB97M-V": {"on_each_member's_sign": {"agree": 5, "disagree": 0}, "on_each_pair's_order": {"agree": 9, "disagree": 0, "too_close_to_tell": 1}, "mean_difference": 5.32, "mean_absolute_difference_as_percent_of_the_mean_size": 4.3, "mean_absolute_difference_in_changes_between_members_as_percent_of_their_mean_size": 7.5}, "CCSD(T) against ωB97M-V": {"on_each_member's_sign": {"agree": 5, "disagree": 0}, "on_each_pair's_order": {"agree": 9, "disagree": 0, "too_close_to_tell": 1}, "mean_difference": 4.42, "mean_absolute_difference_as_percent_of_the_mean_size": 5.6, "mean_absolute_difference_in_changes_between_members_as_percent_of_their_mean_size": 21.4}}}]}